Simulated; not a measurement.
{"formula": "SrTeS3", "space_group": "Pna2_1", "property": "lattice thermal conductivity", "of": {"temperature_K": 600}, "method": {"name": "the phonons' Boltzmann equation with three-phonon, four-phonon and isotope scattering, and wave-like tunnelling between branches, on forces from r²SCAN+rVV10", "program": "The DFT code, phono3py 4.13 and FourPhonon 1.3, with our own scripts for the force constants", "known_error": "In our tests near 300 K, some in PBEsol, crystals that were too anharmonic for this method or had imaginary modes came out at 0.3 to 4 times the measured value."}, "notes": ["The crystal is taken as perfectly ordered, and any mixing of its elements on one kind of site, as in a solid solution, would usually lower the conductivity, and greatly if their masses differ widely.", "An element's sites are numbered in the order in which the structure lists them.", "Wavevectors q are in the reciprocal axes of the conventional cell.", "The values leave out spin–orbit coupling.", "The remaining notes are on the crystal's structure and ground state.", "The gap in r²SCAN+rVV10 is typically 20 to 30% too narrow, by our tests."], "caution": "Some of these results are doubtful; see the notes after them.", "values": {"conductivity_W_per_m_K": null}, "structure": {"cell": {"a": 7.684, "b": 6.912, "c": 10.045}, "sites": [["Sr", "4a", 0.1056, 0.0414, 0], ["Te", "4a", 0.04, 0.5381, 0.214], ["S", "4a", 0.0368, 0.3576, 0.4965], ["S", "4a", 0.1714, 0.8205, 0.3036], ["S", "4a", 0.2058, 0.8431, 0.6833]], "relaxed_in": "r²SCAN+rVV10", "starting_structure": "a calculated one from the Alexandria database"}, "ground_state": {"method": "r²SCAN+rVV10", "program": "dft", "energy_above_hull_meV_per_atom": 25, "magnetic_order": "none"}, "notes_on_the_results": {"notes": ["The conductivity isn't settled, since at 600 K the calculated widths of its phonons are on average 12.1% of their frequencies, and we trust this perturbation theory only up to 8%. The fitted force constants give no imaginary phonon.", "The solution itself came to 0.44 W/(m K), as a mean over directions. That and the figures below may be far off, and count as no values. In our tests, crystals that were too anharmonic mostly came out at 0.4 to 0.9 times their measured conductivities, but CuI at 4 times. The force constants were fitted to the forces in 70 randomly displaced supercells, with Born charges found by perturbation theory with r²SCAN.", "By direction, the solution came to 0.47 W/(m K) along a, 0.42 along b and 0.42 along c.", "The heat capacity is 1.53 MJ/(m³ K). In displacements as large as classical thermal motion's, the cubic forces are 28% of the harmonic ones. The strongest bonds set that figure, which says little of a loosely held atom. Over all the modes, most of which carry little heat, the phonons' widths are on average 12.1% of their frequencies. Four-phonon collisions make 32% of the scattering of those that carry the heat.", "Half of the heat is carried by phonons below 30 cm⁻¹, and nine tenths below 203, in a spectrum that reaches 370 and whose widest gap runs from 240 to 300. Half is carried by free paths of over 3.0 nm, in modes that hold 0.72% of the heat capacity. Half is carried by phonons that are faster than 1.6 km/s, and half by those that live longer than 1.6 ps. These medians follow whichever modes still carry the heat, so more scattering can raise them.", "By frequency, in steps of 50 cm⁻¹ from zero, the shares of the heat are 67, 17, 5, 1, 1, 0 and 8%, with 1% above 350. By branch, counted from the lowest at each wavevector, the first 6 carry 15, 26, 18, 4, 3 and 1%, and the other 54 together 32%.", "These are the 8 modes with the largest shares of the heat on this mesh of 315 wavevectors, each with its number of equivalent wavevectors, its frequency, speed and lifetime, and their joint share: branch 3 at q = (0, 1/9, 0), ×2, 17 cm⁻¹, 3.1 km/s, 8.8 ps, 3.6%; branch 3 at q = (1/7, 0, 0), ×2, 23 cm⁻¹, 3.7 km/s, 4.7 ps, 3.5%; branch 2 at q = (0, 1/9, 0), ×2, 13 cm⁻¹, 2.4 km/s, 14 ps, 3.5%; branch 2 at q = (1/7, 0, 0), ×2, 15 cm⁻¹, 2.3 km/s, 11 ps, 3.1%; branch 3 at q = (0, 0, 1/5), ×2, 25 cm⁻¹, 3.6 km/s, 3.7 ps, 2.9%; branch 2 at q = (0, 1/9, 1/5), ×4, 18 cm⁻¹, 2.1 km/s, 5.6 ps, 2.3%; branch 3 at q = (1/7, 1/9, 0), ×4, 31 cm⁻¹, 3.6 km/s, 1.9 ps, 2.1%; branch 2 at q = (1/7, 1/9, 0), ×4, 15 cm⁻¹, 1.7 km/s, 7.8 ps, 2.0%. The modes nearest Γ also stand for the longer waves that the mesh misses, so their shares, and those of the lowest frequencies, depend on the mesh. The four-phonon rates are sampled at random, so the lifetime and share of a mode that is scattered mostly that way can be far off.", "It would be 22% higher without four-phonon scattering, the same with one isotope of each element, and the same by relaxation times, which treat every collision as resisting the flow. Tunnelling between modes gives 61% of it, or 0.27 W/(m K), which is left out of the shares of the heat above. Our own correction for the longest sound waves, which phono3py's mesh samples poorly, gives 6% of the conductivity. In grains of 100 nm, whose walls scatter every phonon, it is 0.43 W/(m K), or 98% as much. That includes 0.27 W/(m K) of tunnelling, which was calculated again with the walls' scattering added to the modes' widths. Of the heat in those grains, tunnelling aside, half is carried below 32 cm⁻¹ and nine tenths below 227, and the lowest three branches carry 57%. With tunnelling, the conductivity within such a grain is 0.46 W/(m K) along a, 0.40 along b and 0.42 along c. Tunnelling isn't calculated again for the mean values without four-phonon scattering and with one isotope of each element, but is held at 0.27 W/(m K).", "By the fitted force constants, the lowest optical mode at Γ is 31 cm⁻¹, with 44% of its kinetic energy on Sr, 31% on S (18% on S3 and 11% on S2) and 25% on Te; and the lowest mode of the waves that double the cell, at q = (0, 0, 1/2), is 25 cm⁻¹, moving the atoms mostly along b, with 37% of its kinetic energy on Te, 32% on Sr and 31% on S (12% on S3 and 11% on S2). Under 40 cm⁻¹ the fit can be off by tens of cm⁻¹, and can hide a weak instability. A mode can be low because its atoms are heavy, so these shares needn't show which atom is held most loosely.", "At 600 K its phonons are strongly damped. Heat then also shifts their frequencies, which is left out, and can change the value by a third or more.", "A separate calculation of its harmonic spectrum, by frozen waves, found no imaginary mode at its own wavevectors.", "The remaining notes are on the crystal's structure and ground state.", "The crystal lies 25 meV per atom above another structure of this formula, one built by analogy with a form of SrSnS₃, in space group P2_12_12_1."]}, "run_times": {"this_property": ["Drawing of randomly displaced supercells: 1 s on 4 vCPUs (AMD EPYC).", "r²SCAN+rVV10 single point, 74 runs: from 10 s (60 atoms, 4 k-points) to 52 s (100 atoms, 9 k-points) on 16 vCPUs, summing to 25 min.", "r²SCAN DFPT permittivity and Born charges with their ground state (20 atoms, 36 k-points, 100-point k-mesh for the density and further k-points of its own for the field's response): 2.1 min on 16 vCPUs (AMD EPYC).", "phono3py and FourPhonon, phonon Boltzmann transport with three-phonon scattering and randomly sampled four-phonon processes, after a fit of force constants to given forces (20 atoms, 315 three-phonon q-points): 5.4 min on 16 vCPUs (AMD EPYC).", "Together these used 8.7 vCPU-hours."]}}